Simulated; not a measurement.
{"formula": "BaPd2O3", "space_group": "I4_1/amd", "property": "surface energy and band edges", "of": {"face": "(1 1 0)", "termination": "half a plane of Pd, with BaO3 at 1.05 Å beneath it as cut"}, "method": {"name": "r²SCAN on a slab, with HSE06 for the band edges that are marked so", "program": "dft", "known_error": "In our tests on ten faces, ionisation energies were on average 0.4 eV off in HSE06 and 0.8 in r²SCAN, and up to 1.1 and 1.7 too low (MgO), and seven faces' affinities 0.3 and 0.4 eV off on average, and up to 0.9 and 1.2; the surface energy is untested."}, "notes": ["The band edges are the crystal's own, and leave out the face's states in the gap.", "The cut leaves half of one plane on each side, and a face that ends in a whole plane can have very different values.", "The slab is bare and stoichiometric. A learned potential (PET-OMat) chose its cut and starting positions, from which r²SCAN relaxed it, with its middle held. A reconstruction may have been missed.", "The remaining notes are on the crystal's structure and ground state.", "In our tests on compounds of Rh, Ir, Pd, Pt or Au with oxygen or a halogen, the gap in r²SCAN was typically 30 to 50% narrower than HSE06's, which may itself be too wide."], "caution": "Some of these results are doubtful; see the notes after them.", "structure": {"origin_choice": 2, "cell": {"a": 5.927, "c": 10.767}, "sites": [["Ba", "4a", 0, 0.75, 0.125], ["Pd", "8d", 0, 0, 0.5], ["O", "4b", 0, 0.25, 0.375], ["O", "8e", 0, 0.25, 0.1212]], "relaxed_in": "r²SCAN", "starting_structure": "a guess, made by putting other elements into another crystal's structure, and relaxing or resizing it with learned potentials", "slab": {"atoms": 60, "thickness_A": 21.0, "surface_cell": {"a": 6.82, "b": 6.82, "gamma": 104.2}}}, "values": {"surface_energy_J_per_m2": 1.25, "ionisation_energy_eV": 4.65, "electron_affinity_eV": 3.39, "ionisation_energy_hse06_eV": 5.6, "electron_affinity_hse06_eV": 2.84, "gap_at_face_eV": 1.12, "filled_surface_states_above_valence_top_eV": 0.14, "tensile_surface_stress_averaged_over_directions_N_per_m": 1.5, "outer_atoms_move_out_from_slab_middle_A": {"Pd": -1.1}}, "ground_state": {"method": "r²SCAN", "program": "dft", "energy_above_hull_meV_per_atom": 9, "magnetic_order": "none"}, "notes_on_the_results": {"notes": ["Relaxing forms new Pd–O bonds of 2.14 Å in place of severed ones.", "It moves Pd atoms by up to 1.3 Å, so the values are of a face that has rearranged, and may no longer end as it was cut.", "The cut breaks 8.9 Ba–O (2.96 Å) and 8.9 Pd–O (2.00 to 2.03 Å) bonds per nm², for the two new faces together.", "Another cut of this face, which the learned potential puts about as low or lower, wasn't calculated to the end or failed a check.", "The remaining notes are on the crystal's structure and ground state.", "The crystal's relaxation began in space group P4_12_12 with 24 atoms in the primitive cell, and ended within 0.03 Å of the higher symmetry of space group I4_1/amd."]}, "run_times": {"this_property": ["The learned potential PET-OMat, first guess at the structure, which DFT may not use (12 atoms): 10 s on 4 vCPUs (AMD EPYC).", "The learned potential PET-OMat, screening and relaxations of candidate slabs, 4 runs (at most 128 atoms): from 1.7 min (1 face) to 7.7 min (12 faces) on 16 vCPUs (AMD EPYC), summing to 13 min.", "r²SCAN single point, 12 runs: from 12 s (48 atoms, 6 k-points, cell with vacuum) to 1.7 min (72 atoms, 40 k-points, cell with vacuum) on 16 vCPUs, summing to 10 min.", "r²SCAN single point, 7 runs: from 7 s (12 atoms, 80 k-points) to 95 s (36 atoms, 9 k-points, cell with vacuum) on 4 vCPUs, summing to 3.6 min.", "r²SCAN relaxation in a fixed cell, 7 runs (cell with vacuum): from 9 s (24 atoms, 9 k-points, 7 steps) to 4.8 min (72 atoms, 24 k-points, 6 steps) on 16 vCPUs, summing to 9.2 min.", "r²SCAN single point with band energies, 3 runs (cell with vacuum): from 50 s (60 atoms, 9 k-points, bands at 20 k-points) to 6.7 min (72 atoms, 40 k-points, bands at 17 k-points) on 16 vCPUs, summing to 9.3 min.", "r²SCAN single point with band energies (12 atoms, 75 k-points, bands at 1 k-point): 13 s on 4 vCPUs (Intel Xeon).", "HSE06 single point with band energies (12 atoms, 75 k-points, bands at 3 k-points): 42 s on 16 vCPUs (Intel Xeon).", "HSE06 single point, 3 runs (cell with vacuum): from 33 s (36 atoms, 4 k-points) to 2.1 min (48 atoms, 6 k-points) on 16 vCPUs, summing to 3.5 min.", "Together these used 13 vCPU-hours.", "These runs were for 5 cuts of its faces together."]}}